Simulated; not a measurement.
{"material": "amorphous Pr₀.₇Al₀.₃O₁.₅ on Ge₇Sn", "family": "amorphous insulators on silicon, germanium and other cubic channels", "design": {"channel": "Ge7Sn", "host": "Pr", "guest": "Al", "share": 0.3, "nitrogen": 0}, "what": "one cell of amorphous Pr₀.₇Al₀.₃O₁.₅", "formula": "Al12Pr28O60", "method": "Quenched from the melt with the learned potential PET-MAD, which also gave the vibrations, and relaxed with its cell in r²SCAN (our DFT code). The gap with vibrations is from one snapshot, so its difference from the gap at rest is noisy. A gap is at Γ. It passes over one filled level for every 20 anions, and up to as many empty ones that are spread over fewer than ten atoms. The optical permittivity is from r²SCAN in VASP.", "check_against_measurements": {"summary": "This method failed its check, against internal photoemission from one group on 12 channels and photoemission from seven groups on silicon. Between channels, a change in the insulator's conduction edge over the channel's valence edge was 0.68 eV off (root mean square), where 0.5 was allowed and predicting no change gives 0.70. A change of insulator was 0.69 eV off for electrons, against 0.64, and 0.87 for holes, against 0.92. Without silica, both were about twice as far off as predicting no change. Against internal photoemission, the conduction edges of insulators other than silica lay 0.5 eV too low on silicon, on average, and 0.5 eV too high on germanium. Barriers for holes were 0.7 eV too high on average, and Al₂O₃'s and HfO₂'s on silicon 0.9 to 2.3 eV too high. Nine of the alloy channels weren't compared, SiGe among them. The channel's gap, which the barrier for electrons subtracts, is unchecked, as are the density, the permittivity and the bonds.", "properties": {}}, "known_limit": "Where our DFT code holds a lanthanide's 4f shell in the core, it uses pslibrary's PAW files with an added f projector. That projector was set by agreement with VASP, so a repeat in VASP isn't wholly independent.", "caveats": ["The learned potential treated Pr as La. DFT has Pr with its 4f shell in the core, so the edges leave out any 4f levels.", "By our own rule, a cell is partly crystallised if its cations' strongest Bragg peak is over half a perfect crystal's. Glassy ones have 0.15 to 0.4 of it, and some lie between.", "The hybrid's gaps of these glasses can miss those of real films by about 2 eV either way. Silica's is 9.9 eV against a measured 8.9 (Afanas'ev and Stesmans, 2000)."], "quench_ps": 13.8, "partly_crystallised": false, "density_g_cm3": 5.728, "optical_permittivity_zz": 3.86, "gap_ev": {"r2scan": 3.774, "hse06": 4.747, "dielectric_dependent_pbe0": 5.566, "dielectric_dependent_pbe0_with_vibrations": 5.259}, "cations": {"Al": {"anions_around": 4.167, "median_bond_angstrom": 1.778}, "Pr": {"anions_around": 6.821, "median_bond_angstrom": 2.474}}, "largest_force_left_ev_angstrom": 0.029, "structure_from_learned_potential": {"lattice_angstrom": [[11.588, 0.0, 0.0], [0.0, 11.588, 0.0], [0.0, 0.0, 11.588]], "sites_fractional": [["Al", 0.5837, 0.2641, 0.3062], ["O", 0.0615, 0.4735, 0.434], ["O", 0.351, 0.1714, 0.7859], ["Pr", 0.3415, 0.6981, 0.5905], ["Al", 0.231, 0.873, 0.8225], ["Pr", 0.5118, 0.4735, 0.0122], ["Pr", 0.0665, 0.3698, 0.9451], ["Pr", 0.626, 0.5249, 0.3965], ["O", 0.4922, 0.6824, 0.3762], ["O", 0.5504, 0.767, 0.6204], ["O", 0.455, 0.6682, 0.9814], ["Pr", 0.7532, 0.6894, 0.6413], ["O", 0.8065, 0.6126, 0.4621], ["Pr", 0.2607, 0.6786, 0.0165], ["O", 0.6857, 0.1792, 0.2284], ["Pr", 0.778, 0.3617, 0.1374], ["Pr", 0.3222, 0.322, 0.1708], ["O", 0.1449, 0.7327, 0.6035], ["Al", 0.1263, 0.3385, 0.447], ["Pr", 0.7517, 0.4391, 0.8065], ["O", 0.176, 0.0373, 0.5558], ["O", 0.8972, 0.8644, 0.0257], ["Pr", 0.0339, 0.8665, 0.5365], ["O", 0.5512, 0.013, 0.7166], ["Pr", 0.7443, 0.0437, 0.659], ["Al", 0.2297, 0.7806, 0.2884], ["O", 0.1478, 0.8939, 0.346], ["O", 0.1339, 0.7625, 0.8661], ["Pr", 0.0654, 0.6053, 0.7371], ["Al", 0.3874, 0.3256, 0.4656], ["Al", 0.412, 0.9672, 0.2561], ["O", 0.9375, 0.7618, 0.3518], ["Pr", 0.308, 0.0825, 0.9832], ["O", 0.4367, 0.2464, 0.3458], ["Al", 0.8449, 0.1725, 0.9233], ["Al", 0.3767, 0.5873, 0.3381], ["O", 0.3904, 0.5542, 0.1924], ["Pr", 0.9648, 0.9195, 0.8458], ["O", 0.7103, 0.6344, 0.8246], ["O", 0.474, 0.2865, 0.5855], ["Pr", 0.567, 0.8829, 0.4593], ["O", 0.816, 0.9495, 0.2724], ["O", 0.0103, 0.2491, 0.4968], ["O", 0.5248, 0.0265, 0.9707], ["O", 0.3316, 0.078, 0.1924], ["Pr", 0.0796, 0.5188, 0.2308], ["Pr", 0.8781, 0.4232, 0.5049], ["O", 0.7037, 0.2438, 0.6832], ["O", 0.9195, 0.6226, 0.1714], ["O", 0.719, 0.7203, 0.2866], ["O", 0.6501, 0.8148, 0.02], ["O", 0.9273, 0.7744, 0.716], ["Pr", 0.3433, 0.3818, 0.7364], ["O", 0.2548, 0.6635, 0.3798], ["O", 0.893, 0.5164, 0.6708], ["Pr", 0.3727, 0.0544, 0.6288], ["Al", 0.8476, 0.628, 0.3077], ["O", 0.022, 0.0943, 0.2586], ["O", 0.181, 0.3061, 0.3092], ["O", 0.1981, 0.4792, 0.0638], ["O", 0.8997, 0.1411, 0.0625], ["O", 0.9464, 0.0198, 0.6568], ["O", 0.2508, 0.2964, 0.5305], ["O", 0.5814, 0.3917, 0.222], ["O", 0.8147, 0.4734, 0.3048], ["O", 0.9433, 0.524, 0.9088], ["Pr", 0.5591, 0.1877, 0.8564], ["O", 0.3278, 0.8758, 0.9408], ["Al", 0.0227, 0.1925, 0.1416], ["Al", 0.8019, 0.8282, 0.3619], ["O", 0.4041, 0.473, 0.4351], ["Pr", 0.5172, 0.8429, 0.8576], ["O", 0.2912, 0.5742, 0.7267], ["Pr", 0.5366, 0.7363, 0.1663], ["O", 0.3331, 0.8677, 0.7101], ["O", 0.1446, 0.7237, 0.1748], ["O", 0.9522, 0.2267, 0.8344], ["Pr", 0.0828, 0.172, 0.6839], ["O", 0.6994, 0.5116, 0.0341], ["O", 0.1529, 0.0042, 0.8276], ["Pr", 0.8199, 0.127, 0.3649], ["O", 0.7785, 0.0451, 0.8724], ["O", 0.3516, 0.8306, 0.2125], ["O", 0.1483, 0.3673, 0.7664], ["O", 0.535, 0.3974, 0.83], ["Pr", 0.0011, 0.8809, 0.1912], ["O", 0.9826, 0.3416, 0.1537], ["O", 0.558, 0.9293, 0.237], ["Al", 0.6226, 0.3174, 0.5797], ["O", 0.3936, 0.9819, 0.4112], ["O", 0.6604, 0.4656, 0.593], ["Pr", 0.2015, 0.0917, 0.3641], ["O", 0.6759, 0.065, 0.4733], ["O", 0.1539, 0.2027, 0.0624], ["O", 0.7333, 0.2742, 0.9475], ["Pr", 0.8195, 0.6717, 0.9928], ["O", 0.4183, 0.2731, 0.0096], ["O", 0.6685, 0.3037, 0.4313], ["Pr", 0.7001, 0.9942, 0.0847], ["O", 0.7739, 0.8594, 0.5059]]}, "structure_after_r2scan": {"lattice_angstrom": [[11.665, 0.022, -0.17], [0.022, 11.057, -0.29], [-0.17, -0.29, 11.763]], "sites_fractional": [["Al", 0.5939, 0.3064, 0.3027], ["O", 0.0714, 0.4925, 0.5213], ["O", 0.3595, 0.1619, 0.7834], ["Pr", 0.3625, 0.6877, 0.571], ["Al", 0.2452, 0.8329, 0.7908], ["Pr", 0.4977, 0.4533, 0.0352], ["Pr", 0.0477, 0.3662, 0.9349], ["Pr", 0.6108, 0.5671, 0.4316], ["O", 0.4653, 0.6848, 0.3542], ["O", 0.569, 0.7409, 0.5617], ["O", 0.4482, 0.6581, 0.0067], ["Pr", 0.7646, 0.7, 0.6493], ["O", 0.8073, 0.6039, 0.472], ["Pr", 0.2485, 0.6848, 0.0235], ["O", 0.6906, 0.2135, 0.2224], ["Pr", 0.789, 0.4025, 0.1269], ["Pr", 0.2903, 0.2991, 0.1653], ["O", 0.1875, 0.7766, 0.6372], ["Al", 0.1285, 0.3583, 0.4661], ["Pr", 0.7239, 0.4509, 0.8201], ["O", 0.1739, 0.0356, 0.5509], ["O", 0.948, 0.8386, 0.0073], ["Pr", 0.0438, 0.8633, 0.5347], ["O", 0.5627, 0.0237, 0.6481], ["Pr", 0.7708, 0.0607, 0.6482], ["Al", 0.2189, 0.7774, 0.2868], ["O", 0.1391, 0.8972, 0.3457], ["O", 0.1427, 0.7368, 0.8571], ["Pr", 0.0878, 0.5912, 0.7057], ["Al", 0.3938, 0.33, 0.4615], ["Al", 0.3946, 0.9688, 0.2621], ["O", 0.9356, 0.7569, 0.3592], ["Pr", 0.3115, 0.0677, 0.9632], ["O", 0.4477, 0.2728, 0.331], ["Al", 0.8356, 0.152, 0.9221], ["Al", 0.3612, 0.5711, 0.329], ["O", 0.361, 0.5062, 0.1931], ["Pr", 0.9939, 0.9131, 0.8379], ["O", 0.6912, 0.6791, 0.8278], ["O", 0.4793, 0.2958, 0.5816], ["Pr", 0.5794, 0.9278, 0.4632], ["O", 0.8119, 0.953, 0.2764], ["O", 0.017, 0.2481, 0.4915], ["O", 0.5219, 0.0169, 0.957], ["O", 0.3098, 0.0809, 0.2016], ["Pr", 0.0686, 0.5137, 0.2247], ["Pr", 0.8747, 0.4213, 0.5294], ["O", 0.7115, 0.264, 0.6839], ["O", 0.8821, 0.6117, 0.1745], ["O", 0.7117, 0.7175, 0.3111], ["O", 0.6605, 0.8202, 0.049], ["O", 0.9515, 0.7701, 0.6963], ["Pr", 0.3493, 0.3742, 0.7295], ["O", 0.238, 0.6527, 0.3719], ["O", 0.8889, 0.5189, 0.7019], ["Pr", 0.3591, 0.0222, 0.6342], ["Al", 0.849, 0.6165, 0.3243], ["O", 0.0239, 0.0965, 0.2459], ["O", 0.1657, 0.3468, 0.3219], ["O", 0.1715, 0.4782, 0.0545], ["O", 0.8863, 0.1027, 0.0568], ["O", 0.9617, 0.0154, 0.6499], ["O", 0.2591, 0.2897, 0.5209], ["O", 0.6042, 0.4457, 0.2351], ["O", 0.8875, 0.455, 0.3223], ["O", 0.888, 0.4834, 0.9481], ["Pr", 0.5661, 0.1713, 0.8348], ["O", 0.3232, 0.8562, 0.9319], ["Al", 0.0142, 0.1728, 0.1172], ["Al", 0.8036, 0.8351, 0.3719], ["O", 0.4011, 0.4882, 0.4508], ["Pr", 0.5236, 0.8053, 0.884], ["O", 0.3057, 0.5693, 0.7062], ["Pr", 0.5415, 0.7333, 0.1804], ["O", 0.3848, 0.8419, 0.7229], ["O", 0.1264, 0.7185, 0.1761], ["O", 0.9554, 0.1852, 0.8417], ["Pr", 0.0905, 0.169, 0.6834], ["O", 0.6733, 0.5285, 0.0219], ["O", 0.1807, 0.9856, 0.7974], ["Pr", 0.8407, 0.1588, 0.3439], ["O", 0.7586, 0.033, 0.8505], ["O", 0.3371, 0.8247, 0.2081], ["O", 0.1456, 0.3709, 0.7635], ["O", 0.5216, 0.3851, 0.8395], ["Pr", 0.9878, 0.8815, 0.1944], ["O", 0.9801, 0.3276, 0.1289], ["O", 0.5427, 0.9456, 0.2411], ["Al", 0.6246, 0.334, 0.5815], ["O", 0.3831, 0.988, 0.4155], ["O", 0.6563, 0.488, 0.6185], ["Pr", 0.1893, 0.1026, 0.3714], ["O", 0.7153, 0.0956, 0.4633], ["O", 0.1428, 0.1796, 0.0401], ["O", 0.7281, 0.2625, 0.9521], ["Pr", 0.8134, 0.6839, 0.9962], ["O", 0.4139, 0.2563, 0.0233], ["O", 0.6692, 0.3406, 0.4369], ["Pr", 0.6708, 0.0228, 0.0987], ["O", 0.7814, 0.8711, 0.5153]]}, "run_times": ["r²SCAN and HSE06 on the channel's crystal in our DFT code (8 atoms): 55 s on 16 vCPUs (Intel Xeon).", "melt, quench and vibrations of the glass with PET-MAD, 6 runs (100 atoms): 1,704 to 2,248 s each on 4 vCPUs (AMD EPYC).", "r²SCAN relaxation of the glass in our DFT code, 6 runs (100 atoms): 174 to 504 s each on 16 vCPUs (AMD EPYC).", "levels of the glass in our DFT code, once with HSE06 and twice with dielectric-dependent PBE0, 6 runs (100 atoms): 369 to 970 s each on 16 vCPUs (AMD EPYC, Intel Xeon).", "melt and quench of the insulator on the channel with PET-MAD, 10 runs (229 atoms): 411 to 1,813 s each on 16 vCPUs (AMD EPYC, Intel Xeon).", "r²SCAN relaxation of the stack in our DFT code, 10 runs (229 atoms): 398 to 864 s each on 16 vCPUs (AMD EPYC, Intel Xeon)."]}